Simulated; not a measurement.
{"formula": "NaHP2O6", "space_group": "C2/c", "property": "band gap", "method": {"name": "HSE06, without phonons or spin–orbit coupling, but for the values that name the coupling", "program": "dft"}, "notes": ["HSE06's band edges were sought on its k-mesh, at points where the ground state's bands lie at or near their edges, and where its own levels pointed to a narrower gap. So a place that symmetry doesn't fix is usually taken from those bands, and is only rough.", "Coordinates of k are in the reciprocal axes of the conventional cell."], "structure": {"cell": {"a": 11.054, "b": 11.149, "c": 4.649, "beta": 109.53}, "sites": [["Na", "4e", 0, 0.1804, 0.25], ["H", "4e", 0, 0.6691, 0.25], ["P", "8f", 0.1841, 0.419, 0.6624], ["O", "8f", 0.0847, 0.323, 0.6449], ["O", "8f", 0.1459, 0.4649, 0.3167], ["O", "8f", 0.1798, 0.1122, 0.2043]], "relaxed_in": "r²SCAN", "starting_structure": "a calculated one from the Alexandria database"}, "values": {"band_gap_eV": 7.35, "gap_type": "indirect, but nearly direct", "valence_top_at": "near k = (0.22, 0, 0.36)", "conduction_bottom_at": "Γ", "least_direct_gap_eV": 7.37, "least_direct_gap_at": "Γ", "band_gap_with_spin_orbit_eV": 7.35}, "ground_state": {"method": "r²SCAN", "program": "dft", "energy_above_hull_meV_per_atom": 35, "band_gap_eV": 6.23, "magnetic_order": "none"}, "notes_on_the_results": {"notes": ["Spin–orbit coupling doesn't change the gap in r²SCAN on this structure, and so is taken not to change HSE06's."], "on_the_method": {"known_error": "In our tests on 19 crystals other than halides to which it gave over 6 eV, HSE06 missed the measured gap, mostly an edge of absorption, by 0.65 eV on average, and was usually too narrow."}}, "run_times": {"this_property": ["HSE06 single point with band energies (20 atoms, 24 k-points, bands at 4 k-points): 20 s on 16 vCPUs (Intel Xeon).", "r²SCAN+SOC single point with band energies (20 atoms, 36 k-points, with a search for the band edges over many further k-points): 15 s on 16 vCPUs (Intel Xeon).", "Together these used 9.3 vCPU-minutes.", "Of these, the runs added for a study of the band edges with spin–orbit coupling (methods run: r²SCAN+SOC) used 4.0 vCPU-minutes.", "A calculation may also rest on runs that weren't added for it."]}}